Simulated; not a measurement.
{"series": "Ions by the loss of Cl from MoCl3(PMe3)ₙ, in the gas", "what_changes": "the number of PMe3 ligands, n", "about": "These values are gathered from the members' own records, and the series may have further members that aren't given here. A pair of members is compared in the methods that have both. The methods disagree on it if two put it in opposite orders, each by more than any stated margin, and it's otherwise too close to tell if one is within that margin. Signs are counted likewise. A percentage is null where the mean size is within the margin. Agreement between methods doesn't show that they're right.", "quantities": [{"quantity": "the threshold at 0 K of dissociative attachment, with the electron on what is lost, in eV", "methods_and_checks": ["A threshold is the least energy that an electron has to bring for the parts at rest, with no barrier or resonance calculated, and a negative one means that the step gives out energy. Single points in PySCF, in a triple-zeta basis with diffuse functions (quadruple zeta for CCSD(T)), on ωB97X-D3(BJ) structures, with a shared spin–orbit shift and, unless the value is vertical, zero-point energy. A member may never have been made. Each ion has the lowest form that any start reached. Other isomers weren't searched for, and may lie lower. Thresholds of attachment aren't checked against measurements."], "members": [{"member": "e⁻ + MoCl3 → MoCl2 + Cl⁻", "ωB97M-V": 0.35, "PBE0-D3(BJ)": 0.43, "r²SCAN-D4": 0.47, "B2GP-PLYP-D3(BJ)": 0.48, "CCSD(T)": 0.41}, {"member": "e⁻ + MoCl3(PMe3) → MoCl2(PMe3) + Cl⁻", "note": "The doublet of MoCl3(PMe3) lies too close to its quartet to be sure of its spin.", "ωB97M-V": 0.01, "PBE0-D3(BJ)": 0.09, "r²SCAN-D4": 0.19, "B2GP-PLYP-D3(BJ)": 0.17}, {"member": "e⁻ + MoCl3(PMe3)2 → MoCl2(PMe3)2 + Cl⁻", "note": "The methods disagree on the spin of MoCl2(PMe3)2: the triplet is lower in r²SCAN-D4 and B2GP-PLYP-D3(BJ), by up to 0.11 eV. The relaxed MoCl2(PMe3)2 is taken as the quintet in every method.", "ωB97M-V": 0.01, "PBE0-D3(BJ)": 0.13, "r²SCAN-D4": 0.2, "B2GP-PLYP-D3(BJ)": 0.2}], "agreement": {"margin": 0.05, "all methods": {"on_each_member's_sign": {"agree": 1, "disagree": 0, "too_close_to_tell": 2}, "on_each_pair's_order": {"agree": 2, "disagree": 0, "too_close_to_tell": 1}}, "PBE0-D3(BJ) against ωB97M-V": {"on_each_member's_sign": {"agree": 1, "disagree": 0, "too_close_to_tell": 2}, "on_each_pair's_order": {"agree": 2, "disagree": 0, "too_close_to_tell": 1}, "mean_difference": 0.0933, "mean_absolute_difference_as_percent_of_the_mean_size": 75.7, "mean_absolute_difference_in_changes_between_members_as_percent_of_their_mean_size": 11.8}, "r²SCAN-D4 against ωB97M-V": {"on_each_member's_sign": {"agree": 1, "disagree": 0, "too_close_to_tell": 2}, "on_each_pair's_order": {"agree": 2, "disagree": 0, "too_close_to_tell": 1}, "mean_difference": 0.163, "mean_absolute_difference_as_percent_of_the_mean_size": 132.4, "mean_absolute_difference_in_changes_between_members_as_percent_of_their_mean_size": 20.6}, "B2GP-PLYP-D3(BJ) against ωB97M-V": {"on_each_member's_sign": {"agree": 1, "disagree": 0, "too_close_to_tell": 2}, "on_each_pair's_order": {"agree": 2, "disagree": 0, "too_close_to_tell": 1}, "mean_difference": 0.16, "mean_absolute_difference_as_percent_of_the_mean_size": 129.7, "mean_absolute_difference_in_changes_between_members_as_percent_of_their_mean_size": 17.6}}}, {"quantity": "the threshold at 0 K of dissociative ionisation, in eV", "methods_and_checks": ["A threshold is the least energy that an electron has to bring for the parts at rest, with no barrier or resonance calculated, and a negative one means that the step gives out energy. Single points in PySCF, in a triple-zeta basis with diffuse functions (quadruple zeta for CCSD(T)), on ωB97X-D3(BJ) structures, with a shared spin–orbit shift and, unless the value is vertical, zero-point energy. A member may never have been made. Each ion has the lowest form that any start reached. Other isomers weren't searched for, and may lie lower. The check that follows covers only the members that are marked as within it. On 16 measured thresholds of dissociative ionisation (of halomethanes, three hydrides and three carbonyls), ωB97M-V is off by a mean of 0.25 eV (2.1%), which passes the limit of 3% that was set beforehand, as do its trends."], "members": [{"member": "e⁻ + MoCl3 → MoCl2⁺ + Cl + 2 e⁻", "ωB97M-V": 12.62, "PBE0-D3(BJ)": 12.59, "r²SCAN-D4": 12.57, "B2GP-PLYP-D3(BJ)": 12.55, "CCSD(T)": 12.55}, {"member": "e⁻ + MoCl3(PMe3) → MoCl2(PMe3)⁺ + Cl + 2 e⁻", "note": "The doublet of MoCl3(PMe3) lies too close to its quartet to be sure of its spin.", "ωB97M-V": 10.5, "PBE0-D3(BJ)": 10.4, "r²SCAN-D4": 10.42, "B2GP-PLYP-D3(BJ)": 10.44}, {"member": "e⁻ + MoCl3(PMe3)2 → MoCl2(PMe3)2⁺ + Cl + 2 e⁻", "note": "The methods disagree on the spin of MoCl2(PMe3)2⁺: the doublet is lower in B2GP-PLYP-D3(BJ), by up to 0.06 eV. The relaxed MoCl2(PMe3)2⁺ is taken as the quartet in every method.", "ωB97M-V": 9.62, "PBE0-D3(BJ)": 9.47, "r²SCAN-D4": 9.49, "B2GP-PLYP-D3(BJ)": 9.54}], "agreement": {"margin": 0.05, "all methods": {"on_each_member's_sign": {"agree": 3, "disagree": 0}, "on_each_pair's_order": {"agree": 3, "disagree": 0}}, "PBE0-D3(BJ) against ωB97M-V": {"on_each_member's_sign": {"agree": 3, "disagree": 0}, "on_each_pair's_order": {"agree": 3, "disagree": 0}, "mean_difference": -0.0933, "mean_absolute_difference_as_percent_of_the_mean_size": 0.9, "mean_absolute_difference_in_changes_between_members_as_percent_of_their_mean_size": 4.0}, "r²SCAN-D4 against ωB97M-V": {"on_each_member's_sign": {"agree": 3, "disagree": 0}, "on_each_pair's_order": {"agree": 3, "disagree": 0}, "mean_difference": -0.0867, "mean_absolute_difference_as_percent_of_the_mean_size": 0.8, "mean_absolute_difference_in_changes_between_members_as_percent_of_their_mean_size": 2.7}, "B2GP-PLYP-D3(BJ) against ωB97M-V": {"on_each_member's_sign": {"agree": 3, "disagree": 0}, "on_each_pair's_order": {"agree": 3, "disagree": 0}, "mean_difference": -0.07, "mean_absolute_difference_as_percent_of_the_mean_size": 0.6, "mean_absolute_difference_in_changes_between_members_as_percent_of_their_mean_size": 0.7}}}, {"quantity": "the threshold at 0 K of dissociative attachment, with the electron on what remains, in eV", "methods_and_checks": ["A threshold is the least energy that an electron has to bring for the parts at rest, with no barrier or resonance calculated, and a negative one means that the step gives out energy. Single points in PySCF, in a triple-zeta basis with diffuse functions (quadruple zeta for CCSD(T)), on ωB97X-D3(BJ) structures, with a shared spin–orbit shift and, unless the value is vertical, zero-point energy. A member may never have been made. Each ion has the lowest form that any start reached. Other isomers weren't searched for, and may lie lower. Thresholds of attachment aren't checked against measurements."], "members": [{"member": "e⁻ + MoCl3 → MoCl2⁻ + Cl", "ωB97M-V": 1.58, "PBE0-D3(BJ)": 1.57, "r²SCAN-D4": 1.71, "B2GP-PLYP-D3(BJ)": 1.63, "CCSD(T)": 1.48}, {"member": "e⁻ + MoCl3(PMe3) → MoCl2(PMe3)⁻ + Cl", "note": "The methods disagree on the spin of MoCl2(PMe3)⁻: the quartet is lower in B2GP-PLYP-D3(BJ), by up to 0.13 eV. The relaxed MoCl2(PMe3)⁻ is taken as the sextet in every method. The doublet of MoCl3(PMe3) lies too close to its quartet to be sure of its spin.", "ωB97M-V": 2.72, "PBE0-D3(BJ)": 2.79, "r²SCAN-D4": 2.86, "B2GP-PLYP-D3(BJ)": 2.87}, {"member": "e⁻ + MoCl3(PMe3)2 → MoCl2(PMe3)2⁻ + Cl", "note": "The quartet of MoCl2(PMe3)2⁻ lies too close to its doublet to be sure of its spin.", "ωB97M-V": 3.01, "PBE0-D3(BJ)": 3.07, "r²SCAN-D4": 3.02, "B2GP-PLYP-D3(BJ)": 2.76}], "agreement": {"margin": 0.05, "all methods": {"on_each_member's_sign": {"agree": 3, "disagree": 0}, "on_each_pair's_order": {"agree": 2, "disagree": 1}}, "PBE0-D3(BJ) against ωB97M-V": {"on_each_member's_sign": {"agree": 3, "disagree": 0}, "on_each_pair's_order": {"agree": 3, "disagree": 0}, "mean_difference": 0.04, "mean_absolute_difference_as_percent_of_the_mean_size": 1.9, "mean_absolute_difference_in_changes_between_members_as_percent_of_their_mean_size": 5.6}, "r²SCAN-D4 against ωB97M-V": {"on_each_member's_sign": {"agree": 3, "disagree": 0}, "on_each_pair's_order": {"agree": 3, "disagree": 0}, "mean_difference": 0.0933, "mean_absolute_difference_as_percent_of_the_mean_size": 3.8, "mean_absolute_difference_in_changes_between_members_as_percent_of_their_mean_size": 9.1}, "B2GP-PLYP-D3(BJ) against ωB97M-V": {"on_each_member's_sign": {"agree": 3, "disagree": 0}, "on_each_pair's_order": {"agree": 2, "disagree": 1}, "mean_difference": -0.0167, "mean_absolute_difference_as_percent_of_the_mean_size": 6.2, "mean_absolute_difference_in_changes_between_members_as_percent_of_their_mean_size": 28.0}}}]}